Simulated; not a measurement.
{"formula": "LaNb2Os2", "space_group": "I4/mmm", "property": "electric field gradients and quadrupole couplings", "method": {"name": "r²SCAN", "program": "dft", "known_error": "These runs use's own PAW data, which differ from the ground state's."}, "notes": ["The gradients are for atoms at rest. Vzz is the tensor's principal value of largest size. A coupling is the size of eQVzz/h, for the isotope's tabulated quadrupole moment Q (Stone, IAEA, INDC(NDS)-0833, 2021).", "Spin–orbit coupling is left out, which can move the gradients at and beside Os. In our tests it moved some heavy elements' by next to nothing, and Bi's in Bi₂Se₃ by over half.", "We haven't compared a gradient at Os with measurement, so the known error doesn't cover it."], "caution": "Some of these results are doubtful; see the notes after them.", "values": {"sites": {"La": {"Vzz_1e21_V_per_m2": 9.02, "asymmetry": 0.0, "isotope": "139La", "quadrupole_coupling_size_MHz": 44.9, "highest_NQR_line_MHz": 9.63}, "Nb": {"Vzz_1e21_V_per_m2": 10.5, "asymmetry": 0.0, "isotope": "93Nb", "quadrupole_coupling_size_MHz": 81.0, "highest_NQR_line_MHz": 13.5}, "Os": {"Vzz_1e21_V_per_m2": -24.4, "asymmetry": 0.0, "Vzz_axis": "along c (towards a neighbouring Os)", "isotope": "189Os", "quadrupole_coupling_size_MHz": 508, "highest_NQR_line_MHz": 254}}}, "structure": {"cell": {"a": 4.445, "c": 10.685}, "sites": [["La", "2a", 0, 0, 0], ["Nb", "4d", 0, 0.5, 0.25], ["Os", "4e", 0, 0, 0.3786]], "relaxed_in": "r²SCAN", "starting_structure": "a calculated one from the Open Quantum Materials Database"}, "ground_state": {"method": "r²SCAN", "program": "dft", "energy_above_hull_meV_per_atom": 0, "magnetic_order": "none"}, "notes_on_the_results": {"notes": ["By Löwdin's projections in the DFT code, Os's d orbitals hold 6.99 electrons, and dxy + dx²−y² − (dxz + dyz)/2 − dz² is −0.03, with z along the axis of Vzz. These counts move charge from anions to cations, so they compare only between sites with like neighbours, and to about 0.03 electron. A positive imbalance makes Vzz more positive, but uneven p orbitals, which aren't counted, often outweigh it.", "At La and Nb, a coarser mesh of k-points may change the gradient by up to a quarter, or by 0.04 × 10²¹ V/m² where it is small."]}, "run_times": {"this_property": ["r²SCAN single point with electric field gradients (5 atoms, 3,888 k-points): 70 s on 4 vCPUs (Intel Xeon).", "r²SCAN single point with electric field gradients on a coarser k-mesh as a check (5 atoms, 1,728 k-points): 16 s on 4 vCPUs (Intel Xeon).", "r²SCAN single point (5 atoms, 864 k-points): 20 s on 4 vCPUs (Intel Xeon).", "Together these used 7.1 vCPU-minutes."]}}